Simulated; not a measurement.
{"formula": "K2LiPS4", "space_group": "Fddd", "property": "refractive index and optical absorption", "method": {"name": "r²SCAN+rVV10 by independent particles, moved to HSE06's gap, without excitons, local fields, phonons or spin–orbit coupling", "program": "dft", "known_error": "In our tests on 54 crystals with direct gaps over 1.2 eV, it missed the refractive index measured below the gap by 3% on average, while Abbe numbers were about a quarter too high, and absorption near the edge was often only half the measured."}, "notes": ["The onsets share the error of HSE06's gap. In our tests on 150 semiconductors to which it gave 1 to 4 eV, HSE06 missed the measured gap by 0.3 eV on average, and was up to about 1 eV too narrow in ionic ones.", "Coordinates of k are in the reciprocal axes of the conventional cell.", "The remaining notes are on the crystal's structure and ground state.", "The gap in r²SCAN+rVV10 is typically 20 to 30% too narrow, by our tests."], "structure": {"origin_choice": 2, "cell": {"a": 5.629, "b": 12.529, "c": 22.929}, "sites": [["K", "16g", 0.125, 0.125, 0.3051], ["Li", "8a", 0.125, 0.125, 0.125], ["P", "8b", 0.125, 0.125, 0.625], ["S", "32h", 0.0829, 0.2787, 0.8239]], "relaxed_in": "r²SCAN+rVV10", "starting_structure": "a calculated one from the Alexandria database"}, "values": {"refractive_index_at_long_wavelengths": 1.93, "electronic_permittivity": 3.72, "refractive_index_at_589_nm": 1.98, "refractive_index_at_589_nm_by_polarisation": {"along a": 1.99, "along b": 1.99, "along c": 1.97}, "birefringence_at_long_wavelengths": 0.018, "birefringence_at_589_nm": 0.021, "abbe_number": 23, "onset_of_direct_absorption_at_1_per_μm_eV": 3.99, "onset_above_band_gap_eV": 0.38, "onset_of_direct_absorption_at_10_per_μm_eV": 4.92, "direct_absorption_at_589_nm_per_μm": 0, "efficiency_of_an_ideal_solar_cell_0.5_μm_thick_by_direct_absorption_percent": 0.1}, "ground_state": {"method": "r²SCAN+rVV10", "program": "dft", "energy_above_hull_meV_per_atom": 55, "magnetic_order": "none"}, "notes_on_the_results": {"notes": ["Every transition is moved up by 0.78 eV, which makes the least direct gap 3.68 eV, as in HSE06. The band gap in HSE06 is 3.61 eV, and without phonons nothing is absorbed between the two.", "The transition across r²SCAN+rVV10's least direct gap, at a point near k = (0.48, 0.02, 0), is forbidden or nearly so: its Kane energy 2|p|²/m is under 0.01 eV. The first transition at that point whose mean Kane energy is 1 eV or more lies 1.96 eV higher.", "Direct absorption that is under 1 per μm, but can still matter in a thick piece, begins at the least direct gap of 3.68 eV.", "Some polarisation reaches 1 per μm at 3.96 eV, and at 4.13 eV all of them do, a spread of 0.18 eV. By axis, it is first reached at 4.13 eV along a, 3.96 eV along b and 4.07 eV along c.", "Up to 11 eV, the mean ε₂, smoothed by 0.1 eV, has peaks of 3.8 at 5.7 eV, 5.2 at 7.1 eV and 7.8 at 8.7 eV."]}, "run_times": {"this_property": ["HSE06 single point with band energies (16 atoms, 30 k-points, bands at 5 k-points): 29 s on 16 vCPUs (Intel Xeon).", "r²SCAN+rVV10 single point with independent-particle optics (16 atoms, 48 k-points, 24-point k-mesh for the optics, 124 bands, k·p interpolation between the k-points): 47 s on 4 vCPUs (Intel Xeon).", "r²SCAN+rVV10 single point with independent-particle optics (16 atoms, 48 k-points, 1 k-point for the optics, 33 empty bands): 31 s on 4 vCPUs (Intel Xeon).", "Together these used 13 vCPU-minutes."]}}